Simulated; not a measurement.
{"formula": "TaRuAs", "space_group": "Pnma", "property": "Bader charges", "method": {"name": "r²SCAN, with Bader's analysis of the density", "program": "our DFT code", "known_error": "In our tests on over 100 crystals, our DFT code's and VASP's mean charges of an element differed by 0.01 e in the median, and by about 0.3 e at most, in perchlorates, where our DFT code's match a calculation with all the electrons."}, "notes": ["A Bader charge is not an oxidation state: in a salt it's usually smaller, and in an alloy it also counts how the atoms share the space.", "Our own script averages the atoms' charges, and gives any maximum of the density on a bond between two like atoms of a non-metal or metalloid to those atoms.", "Electrons between the atoms, as in an electride, count as an atom's unless the density has a maximum there.", "The values leave out spin–orbit coupling."], "values": {"mean_charges_e": {"Ta": 1.32, "Ru": -0.55, "As": -0.77}, "mean_basin_volumes_Å3": {"Ta": 14.1, "Ru": 15.8, "As": 15.6}}, "structure": {"cell": {"a": 6.411, "b": 3.867, "c": 7.341}, "sites": [["Ta", "4c", 0.0247, 0.25, 0.1765], ["Ru", "4c", 0.1443, 0.25, 0.5631], ["As", "4c", 0.2629, 0.25, 0.8768]], "relaxed_in": "r²SCAN", "starting_structure": "a calculated one, made by putting other elements into a structure from the Materials Project or the Crystallography Open Database and relaxing it with the learned potential PET-OMat"}, "ground_state": {"method": "r²SCAN", "program": "our DFT code", "energy_above_hull_meV_per_atom": 84, "magnetic_order": "none"}, "notes_on_the_results": {"notes": ["The remaining notes are on the crystal's structure and ground state.", "The crystal lies 84 meV per atom above another structure of this formula, one built by analogy with a form of TaRuSb, in space group F-43m."]}, "run_times": {"this_property": ["Our DFT code, r²SCAN single point with Bader charges (12 atoms, 480 k-points): 76 s on 4 vCPUs (Intel Xeon)."]}}